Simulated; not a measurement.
{"formula": "Ca6VO8", "space_group": "I4/mmm", "property": "band gap", "method": {"name": "HSE06, without phonons or spin–orbit coupling", "program": "dft", "known_error": "In our tests on seven magnetic oxides of Ti or V, HSE06's gap was 0.9 to 2.2 eV wider than the measured one."}, "notes": ["The least direct gap is taken within one spin.", "Excitations within a partly filled d shell can absorb light far below this gap.", "Coordinates of k are in the reciprocal axes of the conventional cell.", "The remaining notes are on the crystal's structure and ground state.", "r²SCAN+U can choose the wrong magnetic order, or give one to a crystal that really has none.", "A U can give moments to a compound with one d electron that really has none, as it does the metal SrVO₃, and VO₂, whose ions really pair.", "With a U, an order of the d orbitals can distort a crystal far more than it really does."], "caution": "The crystal's structure or ground state is in some doubt; see the notes after the results.", "structure": {"cell": {"a": 6.633, "c": 9.419}, "sites": [["Ca", "4c", 0, 0.5, 0], ["Ca", "8f", 0.25, 0.25, 0.25], ["V", "2a", 0, 0, 0], ["O", "4d", 0, 0.5, 0.25], ["O", "4e", 0, 0, 0.2148], ["O", "8h", 0.2104, 0.2104, 0]], "relaxed_in": "r²SCAN+U (U = 1 eV on V)", "starting_structure": "a calculated one from the Alexandria database"}, "values": {"band_gap_eV": 2.73, "gap_type": "indirect", "valence_top_at": "zone-boundary point k = (0, 0, 1)", "conduction_bottom_at": "Γ", "least_direct_gap_eV": 2.8, "least_direct_gap_at": "zone-boundary point k = (0, 0, 1)", "sizes_of_the_largest_moments_within_atomic_spheres_μB": {"V": 0.82}}, "ground_state": {"method": "r²SCAN+U", "program": "dft", "energy_above_hull_meV_per_atom": 27, "band_gap_eV": 1.11, "magnetic_order": "ferromagnetic", "kind_of_order_is_decided_in_this_method": false}, "notes_on_the_results": {"notes": ["Both edges belong to the majority spin.", "The remaining notes are on the crystal's structure and ground state.", "The crystal's structure is within 0.1 Å of space group Fm-3m.", "The crystal's relaxation began in space group Fm-3m with 15 atoms in the primitive cell, and didn't keep that symmetry.", "The magnetic order is undecided, since the lowest states are too close to rank with confidence.", "The gap depends on the order: in r²SCAN+U and on the same k-points, another state, with opposed spins and no net moment, has a gap that is 0.16 eV wider."]}, "run_times": {"this_property": ["HSE06 single point with band energies (15 atoms, 48 k-points, bands at 1 k-point, spin-polarised): 78 s on 16 vCPUs (AMD EPYC)."]}}